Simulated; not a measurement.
{"formula": "Co2MnGa", "space_group": "Fm-3m", "property": "phonon-limited electrical resistivity", "method": {"name": "Harmonic phonons and their coupling to each spin's electrons by linear response in PBEsol, without spin–orbit coupling, and then the Boltzmann equation with the spins held in the ground state's order, whose result our own script scales to the converged plasma energies", "program": "dft", "known_error": "It leaves out magnons and disorder of the spins, and in our tests it gave 0.24 to 0.79 times the measured resistivities of seven magnets that are ordered at 300 K, and Fe's current a polarisation of 21%, against 77% measured in a film (arXiv:2412.20531)."}, "notes": ["The mesh of phonons stands for a supercell 12 Å wide.", "Magnons and disorder of the spins are left out. They add to the resistivity and mix the two spins' currents, the more so the nearer the ordering temperature is, which isn't calculated here.", "A magnet's phonons are interpolated plainly, with no correction from the mesh for the Fermi surface, which can put λ a fifth or more off.", "These numbers are for spins that are held in order, which can itself make directions differ. If the real crystal orders only below 300 K, or not at all, then at 300 K its current isn't polarised, and any disordered moments may scatter more than the phonons do.", "It's in PBEsol since the DFT code's linear response in r²SCAN doesn't take magnets.", "The remaining notes are on the crystal's structure and ground state.", "r²SCAN puts the magnetic metals Cr, Fe and Co too low in energy beside many of their compounds, so one that has been made can seem unstable, most of all where that element is among its competing phases.", "r²SCAN can give a metal moments that are too large, or that the real one lacks, and can choose the wrong order."], "caution": "Some of these results are doubtful; see the notes after them.", "structure": {"cell": {"a": 5.677}, "sites": [["Co", "8c", 0.25, 0.25, 0.25], ["Mn", "4a", 0, 0, 0], ["Ga", "4b", 0.5, 0.5, 0.5]], "relaxed_in": "r²SCAN", "starting_structure": "a calculated one from the Materials Project"}, "values": {"resistivity_300K_microohm_cm": 28, "current_weighted_mean_free_path_300K_nm": null, "size_of_the_currents_spin_polarisation_percent": null, "carriers_by_spin": {"majority": {"plasma_energy_eV": 1.9, "states_at_fermi_level_per_eV_per_atom": 0.4, "electron_phonon_coupling_lambda": 0.21, "transport_electron_phonon_coupling": 0.25}, "minority": {"plasma_energy_eV": 1.0, "states_at_fermi_level_per_eV_per_atom": 0.054, "electron_phonon_coupling_lambda": 0.043, "transport_electron_phonon_coupling": 0.042}}}, "measured": ["The measured Curie temperature is 690 K, by magnetometry, on a single crystal (Belopolski, arXiv:2011.00036, 2020).", "Measured: resistivity 130 μΩ cm (L2_1 full Heusler, single crystal, 290 K, electrical transport)."], "ground_state": {"method": "r²SCAN", "program": "dft", "energy_above_hull_meV_per_atom": 1, "magnetic_order": "ferromagnetic"}, "notes_on_the_results": {"notes": ["The values aren't for the structure given, but for the one to which it relaxes again in PBEsol, where its volume is 2.3% smaller. The moments within its atoms' spheres are 13% smaller than the ground state's, and its net moment is 4.07 μB per formula unit, against the ground state's 4.40.", "The mean free path, weighted by the current, comes out at 20.8 nm.", "The current is shared between the spins by Ziman's formula, as if only phonons scattered, and no collision flipped a spin. Its polarisation is then −25%.", "One spin has only small pockets, whose carriers have few states of that spin to scatter to. By Ziman's formula they carry 62% of the current and give 93% of the mean free path, and the other spin's own path is 3.42 nm. Such pockets depend much on the functional, and collisions that flip a spin would shorten their carriers' paths most. The resistivity rests on them too, and may be far too low. So the mean free path and the polarisation aren't among the values.", "Any mean free path isn't scaled to the converged plasma energies, and its convergence wasn't checked. With an eighth of the points on the mesh for the Fermi surface, the resistivity differs by 2%. For any spin that carries much of the current, the full mesh's density of states is within 3% of the converged one. The phonons' own mesh wasn't refined. The phonons were calculated directly at none of the wavevectors that would double the primitive cell, so an instability there could be missed."]}, "run_times": {"this_property": ["PBEsol single point (4 atoms, 6×6×6 k-mesh, spin-polarised): 5 s on 4 vCPUs (AMD EPYC).", "PBEsol relaxation, 2 runs (4 atoms, spin-polarised): 6 s (9×9×9 k-mesh, 6 steps) and 15 s (17×17×17 k-mesh, 4 steps) on 4 vCPUs (AMD EPYC).", "PBEsol DFPT electron–phonon coupling with its ground state and Boltzmann resistivity (4 atoms, 9×9×9 k-mesh, 3×3×3 q-mesh, 24×24×24 fine k- and q-mesh, spin-polarised): 5.8 min on 16 vCPUs (AMD EPYC).", "Together these used 94 vCPU-minutes."]}}